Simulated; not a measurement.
{"material": "amorphous SiO₂/largely crystalline HfO₂ with an oxide layer of 50% B and 50% Y", "family": "dipole layers between amorphous silica and largely crystalline hafnia", "design": {"dopant": "B", "codopant": "Y", "share": 50}, "added_cations_1e14_per_cm2": {"B": 3.63, "Y": 3.63}, "method": "Learned potentials made this structure. NEP89 quenched the two films, and PET-MAD relaxed them, and then, with every mass set to 25 u, melted the middle of the stack at 5000 K, held it at 3200 K for 4.5 ps, cooled it to 1400 K in 9 ps and then to 100 K, and relaxed it. r²SCAN at 500 eV (PAW, Γ point, dipole correction) then relaxed it for up to 12 steps, towards 0.12 eV/Å. Atoms tagged 0 stayed where the potentials put them, and those tagged 2 moved as one body. The undoped stacks' and crystalline oxides' values were calculated beforehand in the DFT code, with the same PAW files. A threshold shift is the vacuum step of a blank, which is the same stack with a layer of HfO₂, less this stack's.", "check_against_measurements": "This method missed its check: for six elements, differences between mean shifts were 0.32 V off, where 0.25 was allowed and predicting no change gives 0.44. That supports a large change's direction, and not its size. The other quantities are unchecked. No measured shift was compared for B. Measured with Y alone, in other stacks: −0.14 V for 0.1 nm of its oxide, and −0.22 V for 0.7 nm (Zheng et al., IEEE Transactions on Electron Devices, 2022).", "limits": "There is no silicon channel, gate metal or fixed charge, and the layer was put at the interface by hand. The potentials have no explicit long-range electrostatics. PET-MAD's energies favour large dipoles more than r²SCAN's do, so it probably exaggerates differences between layers. The slab's free faces can set its gap. The melt's height is fixed by an assumed volume for each oxide, which the added thickness mostly repeats.", "note": "This is one small glass. Its step scatters from glass to glass by 0.6 to 1.2 V, depending on the layer, so only the mean of many is a prediction. A state's shares are as the DFT code divides it among the atoms, and another division would give other shares.", "zero_of_the_shifts": "The blank only adds HfO₂ to HfO₂, which should shift nothing, yet its vacuum step lies 0.26 ± 0.05 V from that of the stack with no layer, for an unknown cause. So the zero of these shifts is unsure by about that much, and those from the blank were mostly more negative than the measured ones. This layer's mean shift is negative from the blank and positive from the stack with no layer, so the calculation doesn't show which way it moves a threshold.", "threshold_shift_of_all_cells_V": {"mean": -0.194, "standard_error": 0.08, "cells": 128, "mean_from_the_stack_with_no_layer": 0.071}, "r2SCAN": {"vacuum_step_hafnia_less_silica_eV": -0.877, "slab_gap_eV": 3.975, "highest_filled_state_shares": {"O": 0.96, "Si": 0.0, "Hf": 0.04, "Y": 0.0, "B": 0.0}, "lowest_empty_state_shares": {"O": 0.38, "Si": 0.0, "Hf": 0.6, "Y": 0.01, "B": 0.01}, "threshold_shift_V": -0.139, "largest_force_left_eV_per_angstrom": 0.075, "dopants": {"B": {"effective_coordination_number": 2.98, "oxygen_bond_angstrom": 1.373, "share_of_its_oxygens_on_Si": 0.0, "share_of_its_oxygens_on_Hf": 0.83}, "Y": {"effective_coordination_number": 5.97, "oxygen_bond_angstrom": 2.313, "share_of_its_oxygens_on_Si": 0.33, "share_of_its_oxygens_on_Hf": 0.71}}, "Si_O_Si_bridges": 44, "oxygens_on_one_Si": 8, "O_O_bonds": 0}, "structure_from_the_learned_potentials": {"cell_angstrom": [10.5, 10.5, 29.0], "elements": "O Si O O O Si Si Si Si O O Si O O O O Si O O O O O O Si O Si O O O O O Si O O O O Si O O Si O O Si O Si Si O O O Si Si Si Si O Si Si O Si O O O Si Si O O O O O O O O O O Hf O O O Hf Hf Hf O O O Hf O O O O Hf Hf Hf Hf O Hf Hf O O O O O Hf Hf O O O Hf Hf Hf O O O O O O O Hf O O O O O O O Hf O O Hf Hf Hf O O Hf O O O O Hf O O O O O O Hf O Y Y O Y O O O O B O O O Y O B B O B O", "tags": "10011101111111000001100011010111011110101011100001010001110100000111000122221112212121111111212211222121222122221112111221121212211122112211221211111111111111111111", "positions_angstrom": [[6.099, 0.73, 10.94], [4.524, 10.298, 5.843], [1.972, 4.996, 6.389], [3.318, 10.155, 10.049], [4.986, 6.04, 10.174], [5.947, 2.362, 11.135], [3.104, 3.962, 6.96], [10.283, 5.969, 11.986], [6.703, 9.798, 10.313], [1.3, 0.527, 11.385], [9.64, 6.492, 13.414], [4.27, 2.667, 13.509], [2.149, 8.734, 12.19], [7.257, 3.168, 10.551], [4.598, 0.019, 7.481], [3.506, 0.895, 5.18], [0.924, 6.164, 6.855], [7.426, 4.479, 6.236], [9.435, 8.549, 8.553], [2.874, 4.867, 10.885], [8.194, 10.298, 9.804], [1.912, 10.171, 6.785], [0.801, 6.593, 8.424], [9.848, 1.529, 6.188], [1.318, 5.815, 12.612], [10.198, 5.602, 14.692], [3.828, 8.836, 5.619], [1.382, 0.847, 14.11], [4.62, 3.964, 6.292], [1.074, 8.915, 9.792], [9.706, 4.469, 11.741], [0.097, 7.726, 9.362], [3.237, 8.404, 8.138], [5.718, 2.636, 12.752], [9.299, 2.045, 13.22], [5.691, 4.66, 15.543], [1.997, 9.644, 10.899], [7.57, 10.186, 7.437], [9.084, 5.476, 15.859], [2.565, 8.672, 6.663], [3.388, 1.612, 12.677], [9.697, 3.078, 6.594], [10.163, 3.296, 12.792], [6.739, 8.312, 11.133], [6.303, 6.697, 10.987], [2.15, 1.126, 6.063], [9.974, 0.565, 7.501], [9.91, 5.659, 6.471], [6.497, 2.114, 6.824], [4.118, 4.643, 9.853], [7.138, 0.727, 6.253], [1.774, 1.406, 12.642], [8.919, 4.444, 6.942], [8.658, 4.427, 8.561], [4.135, 9.626, 8.766], [7.371, 4.417, 9.508], [5.62, 9.249, 9.253], [2.857, 5.306, 12.407], [6.092, 4.233, 8.439], [4.192, 2.335, 15.109], [2.488, 2.455, 6.959], [8.942, 10.105, 8.319], [6.124, 3.7, 6.895], [1.508, 7.546, 6.181], [8.492, 1.073, 5.408], [7.467, 5.873, 10.205], [1.17, 2.887, 12.344], [10.131, 6.946, 10.735], [3.309, 4.565, 8.425], [6.03, 0.002, 5.307], [0.724, 1.404, 5.33], [4.724, 3.182, 10.375], [3.537, 2.737, 22.002], [5.287, 3.854, 22.283], [0.04, 5.264, 21.801], [5.28, 5.225, 23.752], [1.225, 2.041, 16.585], [6.824, 5.288, 19.713], [7.169, 0.335, 19.745], [7.04, 1.271, 23.393], [7.038, 0.014, 21.811], [6.82, 7.254, 17.585], [1.786, 10.474, 23.765], [5.268, 6.114, 14.174], [7.034, 7.988, 21.994], [9.454, 8.297, 16.479], [3.62, 9.476, 14.728], [1.85, 9.131, 20.135], [7.463, 8.815, 16.286], [3.708, 0.399, 19.611], [7.247, 5.622, 16.553], [1.901, 2.866, 18.31], [3.525, 5.265, 21.802], [4.973, 3.092, 16.915], [8.79, 3.852, 22.286], [8.784, 5.227, 23.753], [8.503, 5.548, 18.31], [3.64, 1.748, 17.787], [8.792, 10.475, 23.763], [5.287, 10.475, 23.766], [5.284, 9.105, 22.293], [3.52, 5.29, 19.686], [3.534, 0.013, 21.809], [6.597, 4.102, 17.912], [0.039, 2.738, 22.004], [3.53, 6.516, 23.387], [1.788, 3.855, 22.29], [8.877, 3.328, 18.404], [0.039, 0.015, 21.805], [0.033, 7.989, 21.997], [5.291, 2.418, 23.813], [1.78, 7.668, 23.816], [6.244, 6.134, 12.496], [3.636, 9.589, 18.082], [5.239, 4.176, 20.187], [3.538, 1.268, 23.393], [8.872, 1.418, 19.234], [8.762, 9.469, 20.202], [5.426, 9.122, 16.208], [1.79, 2.417, 23.82], [5.285, 7.665, 23.815], [8.479, 2.44, 16.538], [1.103, 9.232, 15.875], [7.032, 6.518, 23.382], [10.266, 10.317, 17.482], [7.03, 5.264, 21.797], [10.468, 10.265, 19.503], [8.785, 9.106, 22.289], [0.039, 1.266, 23.393], [2.209, 6.838, 19.182], [5.152, 6.62, 19.374], [5.27, 8.43, 18.395], [7.041, 2.739, 21.999], [8.78, 7.668, 23.814], [8.014, 0.265, 15.702], [0.186, 4.038, 18.094], [1.783, 9.106, 22.29], [3.533, 7.988, 22.003], [3.48, 4.294, 17.863], [6.285, 1.591, 16.754], [1.784, 5.226, 23.763], [8.788, 2.418, 23.82], [8.332, 3.927, 20.192], [0.033, 6.52, 23.387], [6.875, 7.111, 15.081], [10.069, 1.495, 15.209], [2.084, 7.928, 14.134], [0.933, 6.297, 15.466], [2.738, 0.518, 16.053], [5.285, 9.352, 20.153], [1.671, 1.157, 19.431], [5.455, 1.348, 19.686], [0.282, 8.138, 18.836], [1.515, 7.985, 19.409], [3.672, 4.22, 13.383], [2.082, 3.929, 20.098], [4.105, 7.301, 15.426], [10.492, 6.291, 17.606], [10.414, 4.044, 14.268], [4.413, 8.647, 15.436], [7.538, 1.415, 16.335], [3.628, 6.598, 13.006], [10.479, 9.25, 16.635], [6.96, 9.661, 18.117]]}, "structure_after_r2SCAN": {"cell_angstrom": [10.5, 10.5, 29.0], "elements": "O Si O O O Si Si Si Si O O Si O O O O Si O O O O O O Si O Si O O O O O Si O O O O Si O O Si O O Si O Si Si O O O Si Si Si Si O Si Si O Si O O O Si Si O O O O O O O O O O Hf O O O Hf Hf Hf O O O Hf O O O O Hf Hf Hf Hf O Hf Hf O O O O O Hf Hf O O O Hf Hf Hf O O O O O O O Hf O O O O O O O Hf O O Hf Hf Hf O O Hf O O O O Hf O O O O O O Hf O Y Y O Y O O O O B O O O Y O B B O B O", "tags": "10011101111111000001100011010111011110101011100001010001110100000111000122221112212121111111212211222121222122221112111221121212211122112211221211111111111111111111", "positions_angstrom": [[6.1, 0.806, 10.946], [4.524, 10.298, 5.843], [1.972, 4.996, 6.389], [3.322, 10.193, 10.036], [4.973, 6.12, 10.114], [5.919, 2.443, 11.151], [3.104, 3.962, 6.96], [10.218, 6.148, 11.961], [6.702, 9.864, 10.322], [1.277, 0.72, 11.235], [9.606, 6.75, 13.362], [4.16, 2.891, 13.448], [1.935, 8.91, 12.14], [7.235, 3.246, 10.581], [4.598, 0.019, 7.481], [3.506, 0.895, 5.18], [0.924, 6.164, 6.855], [7.426, 4.479, 6.236], [9.435, 8.549, 8.553], [2.837, 5.017, 10.828], [8.196, 10.339, 9.799], [1.912, 10.171, 6.785], [0.801, 6.593, 8.424], [9.848, 1.529, 6.188], [1.246, 5.948, 12.558], [10.063, 5.822, 14.654], [3.828, 8.836, 5.619], [1.183, 1.073, 13.986], [4.62, 3.964, 6.292], [1.085, 9.018, 9.68], [9.541, 4.698, 11.718], [0.132, 7.782, 9.325], [3.237, 8.404, 8.138], [5.63, 2.731, 12.754], [9.087, 2.294, 13.185], [5.496, 4.978, 15.473], [1.931, 9.789, 10.824], [7.57, 10.186, 7.437], [8.888, 5.757, 15.754], [2.565, 8.672, 6.663], [3.227, 1.884, 12.618], [9.697, 3.078, 6.594], [9.989, 3.508, 12.746], [6.734, 8.377, 11.139], [6.285, 6.766, 10.947], [2.15, 1.126, 6.063], [9.974, 0.565, 7.501], [9.91, 5.659, 6.471], [6.497, 2.114, 6.824], [4.1, 4.719, 9.843], [7.138, 0.727, 6.253], [1.622, 1.618, 12.53], [8.919, 4.444, 6.942], [8.658, 4.427, 8.561], [4.135, 9.626, 8.766], [7.363, 4.462, 9.501], [5.622, 9.291, 9.266], [2.796, 5.533, 12.322], [6.092, 4.233, 8.439], [4.044, 2.598, 15.049], [2.488, 2.455, 6.959], [8.942, 10.105, 8.319], [6.124, 3.7, 6.895], [1.508, 7.546, 6.181], [8.492, 1.073, 5.408], [7.445, 5.939, 10.159], [0.957, 3.065, 12.22], [10.115, 7.102, 10.704], [3.309, 4.565, 8.425], [6.03, 0.002, 5.307], [0.724, 1.404, 5.33], [4.696, 3.27, 10.396], [3.236, 3.168, 21.838], [4.987, 4.285, 22.119], [-0.26, 5.695, 21.637], [4.98, 5.656, 23.588], [1.032, 2.364, 16.436], [6.556, 5.722, 19.568], [6.857, 0.735, 19.58], [6.739, 1.702, 23.229], [6.737, 0.445, 21.647], [6.547, 7.603, 17.471], [1.486, 10.906, 23.601], [5.113, 6.392, 14.08], [6.734, 8.419, 21.83], [9.204, 8.606, 16.361], [3.372, 9.751, 14.595], [1.6, 9.551, 19.973], [7.226, 9.182, 16.172], [3.407, 0.777, 19.45], [7.054, 5.993, 16.438], [1.646, 3.256, 18.146], [3.225, 5.696, 21.637], [4.769, 3.438, 16.849], [8.49, 4.284, 22.122], [8.483, 5.658, 23.589], [8.273, 5.964, 18.188], [3.391, 2.112, 17.687], [8.492, 10.906, 23.599], [4.987, 10.906, 23.602], [4.984, 9.536, 22.129], [3.24, 5.693, 19.524], [3.234, 0.444, 21.645], [6.409, 4.465, 17.802], [-0.261, 3.169, 21.84], [3.23, 6.947, 23.223], [1.487, 4.286, 22.126], [8.584, 3.715, 18.259], [-0.262, 0.446, 21.641], [-0.267, 8.42, 21.833], [4.99, 2.849, 23.648], [1.479, 8.099, 23.652], [6.168, 6.199, 12.451], [3.356, 9.969, 17.892], [4.964, 4.606, 20.018], [3.238, 1.699, 23.229], [8.592, 1.804, 19.078], [8.462, 9.881, 20.041], [5.192, 9.464, 16.055], [1.49, 2.848, 23.656], [4.985, 8.096, 23.651], [8.27, 2.776, 16.39], [0.876, 9.509, 15.79], [6.732, 6.949, 23.218], [9.973, 10.689, 17.284], [6.73, 5.695, 21.633], [10.155, 10.691, 19.338], [8.485, 9.537, 22.125], [-0.261, 1.697, 23.229], [1.91, 7.247, 19.019], [4.852, 7.033, 19.241], [4.988, 8.806, 18.234], [6.741, 3.17, 21.835], [8.48, 8.098, 23.65], [7.735, 0.61, 15.579], [-0.093, 4.378, 17.948], [1.483, 9.537, 22.126], [3.232, 8.419, 21.838], [3.241, 4.665, 17.716], [6.096, 1.94, 16.763], [1.484, 5.657, 23.599], [8.488, 2.849, 23.656], [8.049, 4.34, 20.044], [-0.267, 6.95, 23.222], [6.675, 7.449, 14.958], [9.869, 1.721, 15.155], [1.873, 8.16, 14.093], [0.776, 6.531, 15.45], [2.549, 0.828, 15.94], [4.987, 9.757, 19.981], [1.372, 1.558, 19.268], [5.152, 1.748, 19.561], [0.01, 8.581, 18.684], [1.247, 8.418, 19.246], [3.63, 4.471, 13.306], [1.798, 4.344, 19.931], [3.903, 7.595, 15.327], [10.268, 6.658, 17.538], [10.291, 4.276, 14.209], [4.186, 8.946, 15.302], [7.316, 1.768, 16.233], [3.52, 6.867, 12.88], [10.23, 9.563, 16.514], [6.69, 10.008, 17.982]]}, "run_times": ["melt and quench of 2 cells with the learned potential PET-MAD, 64 runs (164 atoms): 2,114 to 5,485 s each on 4 vCPUs (AMD EPYC, Intel Xeon).", "r²SCAN relaxation, 128 runs (164 atoms): 118 to 1,173 s each on 16 vCPUs (AMD EPYC, Intel Xeon).", "HSE06 single point, 4 runs (164 atoms): 602 to 1,145 s each on 16 vCPUs (Intel Xeon)."]}